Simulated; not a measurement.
{"formula": "Mg2SiSe4", "space_group": "Pnma", "property": "point defect", "of": {"defect": "Li on Mg's site", "site": ["Mg", "4c", 0.2318, 0.25, 0.4939]}, "method": {"name": "DD-RSH-CAM supercell at one k-point, with the atoms held where r²SCAN left them after a search in PBEsol, and corrected for its size", "program": "VASP 6.6.1, with our DFT code for the band gap and the permittivities, and pydefect 0.10.1 for the correction", "known_error": "Four deep acceptors' levels were 0.4 to 1.2 eV deeper than measured."}, "notes": ["Only the nearest neighbours are listed, so longer bonds may be left out.", "The remaining notes are on the crystal's structure and ground state.", "The gap in r²SCAN is typically 20 to 30% too narrow, by our tests."], "structure": {"cell": {"a": 13.405, "b": 7.831, "c": 6.254}, "sites": [["Mg", "4a", 0, 0, 0], ["Mg", "4c", 0.2318, 0.25, 0.4939], ["Si", "4c", 0.4111, 0.25, 0.9045], ["Se", "4c", 0.0677, 0.25, 0.7431], ["Se", "4c", 0.4076, 0.25, 0.2646], ["Se", "8d", 0.1673, 0.5212, 0.2491]], "relaxed_in": "r²SCAN", "starting_structure": "a calculated one from the Materials Project"}, "values": {"host_band_gap_eV": 3.57, "stable_charges": [0, -1], "further_charges_may_be_stable": true, "transition_levels": [{"charges": "0/-1", "above_valence_band_eV": 0.44, "below_conduction_band_eV": 3.13}]}, "ground_state": {"method": "r²SCAN", "program": "our DFT code", "energy_above_hull_meV_per_atom": 0, "magnetic_order": "none"}, "notes_on_the_results": {"notes": ["Charges from +1 to −1 were calculated, in a supercell of 56 atoms whose images lie 10.0 Å apart. There, at one mean-value k-point, away from Γ, VASP relaxed seven defect structures with PBEsol, and then, with r²SCAN, the best at each charge that the defect held. A relaxation stops, often at its first step in the second functional, once it is predicted to gain under 4 meV more in the first or 8 meV in the second, and that gain is counted. One that runs out of steps may have up to 50 meV left. The size correction (after Kumagai and Oba) uses a static permittivity of 9.4 to 10.7 by axis. Of two sites it is on the one that is lowest at a charge of −1, by 0.17 eV in PBEsol. Its other charges were started only there, and on another site its levels may differ.", "VASP then ran DD-RSH-CAM on three of the defect's structures and on the perfect cell, with the atoms held. Those are the states that were stable in r²SCAN or might become so, and the hybrid hasn't tested any other charge. The valence-band top is the perfect cell's highest level, moved by r²SCAN's step from its k-point to the true top, and the gap of 3.6 eV is DD-RSH-CAM's by our DFT code. DD-RSH-CAM's share of exact exchange falls from 100% at short range to 18% at long range, which is the inverse of the crystal's electronic permittivity, and is half way between at 0.4 Å.", "As the Fermi level rises through the gap, the defect's charge goes from 0 to −1. (0/−1) lies 0.44 eV above the valence-band top and 3.13 eV below the conduction-band bottom. No positive state was found to be stable in the gap (but no starting structure put a second hole into the first one's distortion).", "Counting from the valence-band top, the study from r²SCAN's energies, in HSE06's gap of 3.1 eV, has (0/−1) at 0.41 eV. That puts (0/−1) 2.65 eV below HSE06's conduction-band bottom. That study's energy at a charge of 0 isn't plain r²SCAN's, whose self-interaction tends to spread a carrier. The trapped hole's energy is taken from its orbital, as calculated in the same structure without that carrier.", "At a charge of −1, it has 6 Se at 2.66 to 2.80 Å, where Mg had 6 Se at 2.70 to 2.76 Å. At a charge of 0, with one unpaired electron and 49% of the atoms' spin on one Se, it has 6 Se at 2.71 to 2.89 Å, where Mg had 6 Se at 2.70 to 2.76 Å.", "With self-interaction taken out, the study in r²SCAN traps a hole 0.41 eV from the valence-band top, at a charge of 0. Methods can differ by half an eV or more on such a carrier, even on one structure."]}, "run_times": {"this_property": ["Our DFT code, r²SCAN DFPT permittivity and Born charges with their ground state (28 atoms, 24 k-points, further k-points of its own for the field's response): 80 s on 16 vCPUs (AMD EPYC).", "Our DFT code, RPA@r²SCAN dielectric matrix at one q-point with its ground state (28 atoms, 2 k-points, 2,739 empty bands, 100 eV screening cutoff): 2.8 min on 16 vCPUs (AMD EPYC).", "Our DFT code, DD-RSH-CAM single point (28 atoms, 18 k-points): 2.8 min on 32 vCPUs (AMD EPYC).", "Our DFT code, r²SCAN single point (28 atoms, 18 k-points): 23 s on 4 vCPUs (AMD EPYC).", "Our DFT code, HSE06 single point (28 atoms, 18 k-points): 1.9 min on 32 vCPUs (AMD EPYC).", "Our DFT code, r²SCAN single point with band energies (28 atoms, 32 k-points, bands at 4 k-points): 14 s on 16 vCPUs (AMD EPYC).", "Our DFT code, r²SCAN DFPT Γ-point phonons, permittivity and Born charges with their ground state (28 atoms, 24 k-points, further k-points of its own for the field's response): 3.7 min on 16 vCPUs (AMD EPYC).", "pydefect, finite-size charge corrections, 18 runs: 2 to 4 s each on 4 vCPUs, summing to 54 s.", "Its runs, timed or not, include those on the perfect crystal, and the semilocal search for the defect's structures."]}}